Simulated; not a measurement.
{"material": "amorphous In₄₆Zn₃₃Sn₂₁ oxide", "family": "amorphous oxide semiconductors", "design": {"base": "In", "second": "Sn", "second_percent": 21, "third": "Zn", "third_percent": 33, "fourth": null, "fourth_percent": 0}, "nominal_atomic_percent": {"In": 18.85, "O": 59.02, "Sn": 8.61, "Zn": 13.52}, "method": "The learned potential PET-MAD-S 1.6 cooled 6 melts of about 99 atoms (starting temperature 3200 to 4000 K) at 71 to 260 K/ps, with its pressure corrected to DFT's, to 45% of their starting temperature, and then to 300 K in a few ps. r²SCAN+rVV10 then relaxed each glass's atoms and volume at 0 K. Springs kept the hot anions from pairing. So fast a quench leaves more disorder than a real glass has, and the composition may really crystallise or unmix. VASP then calculated the cells in r²SCAN+rVV10 at one k-point, without spin. A cell counts as relaxed if no force is over 0.15 eV/Å. A learned potential proposes how the ions follow a strain or a field, and directions in which it slides are pinned. That can leave one cell's modulus a fifth too high. The moduli are Voigt's averages, an upper bound. Neighbours are counted within 1.32 times the cation's usual distance to its three nearest anions, and their means are over the cations. The mean bond length averages each kind of bond's median. The formation energy is from the elements' crystals and molecules, whose runs had their own cutoff and k-meshes, with no correction. The electrons' responses are plain r²SCAN's. ε∞ is from our DFT code, by perturbation theory on a 3×3×3 mesh, with the cells as VASP had relaxed them. The ions' part of κ is VASP's, with Born charges from a finite field at one k-point. The spectrum is VASP's, of independent electrons on a 3×3×3 mesh, with the empty bands raised by HSE06's shift. Tauc's line is fitted where α is 30,000 to 200,000 per cm, and no gap is given where it ends well below the cells' lowest transitions. The index is at 633 nm, from our DFT code's ε∞, with that spectrum's dispersion.", "check_against_measurements": {"summary": "Against measurements on dense films and bulk glasses of oxides and oxynitrides, this method's mean error, and its root-mean-square error in a change, were: density 1% low and 5% (45 cases); Young's modulus 18% low and 21% (29 cases); index 1% high and 3% (34 cases); dielectric constant κ 3% low and 37% (76 cases); Tauc gap 13% low and 23% (31 cases, and 1 with no value). Over amorphous materials of all sorts, they were 1% high and 2% for 50 bond lengths, and 1% high and 13% for 53 coordination numbers. No formation energy or thermal conductivity was compared. Those cases had ε∞ from VASP's finite field at one k-point, so the index and κ with our DFT code's ε∞ haven't been compared with measurements.", "properties": {"density": {"bar": "met", "least_change_taken_as_resolved": "12%"}, "Young's modulus": {"bar": "missed, with an error in a change of 21% (23% among films), against a bar of 11% and 64% for predicting no change", "least_change_taken_as_resolved": "26%"}, "refractive index": {"bar": "missed, with an error in a change of 4.1% among films, against a bar of 3.5% and 19% for predicting no change", "least_change_taken_as_resolved": "7%"}, "dielectric constant κ": {"bar": "missed, with an error in a change of 37% (45% among films), against a bar of 15% and 90% for predicting no change", "least_change_taken_as_resolved": "57%"}, "mean bond length": {"bar": "missed, with an error in a change of 2.7% among films, against a bar of 2% and 22% for predicting no change", "least_change_taken_as_resolved": "4%"}, "mean coordination number": {"bar": "missed, with an error in a change of 13% (15% among films), against a bar of 10% and 69% for predicting no change", "least_change_taken_as_resolved": "17%"}}}, "density_g_per_cm3": {"mean": 6.506, "standard_error": 0.029, "cells": 6}, "youngs_modulus_gpa": {"mean": 110.442, "standard_error": 3.014, "cells": 6}, "refractive_index": {"mean": 2.18, "standard_error": 0.007, "cells": 4}, "static_dielectric_constant": {"mean": 15.673, "standard_error": 0.223, "cells": 4}, "mean_coordination": {"mean": 5.213, "standard_error": 0.02, "cells": 6}, "mean_bond_length_angstrom": {"mean": 2.092, "standard_error": 0.002, "cells": 6}, "formation_energy_ev_per_atom": {"mean": -1.718, "standard_error": 0.003, "cells": 6}, "reuss_lower_bound_on_youngs_modulus_gpa": 102.731, "neighbours": {"In": {"O": {"number": 5.562, "median_distance_angstrom": 2.162}}, "O": {"In": {"number": 1.775, "median_distance_angstrom": 2.162}, "Sn": {"number": 0.835, "median_distance_angstrom": 2.062}, "Zn": {"number": 1.014, "median_distance_angstrom": 1.995}}, "Sn": {"O": {"number": 5.745, "median_distance_angstrom": 2.062}}, "Zn": {"O": {"number": 4.395, "median_distance_angstrom": 1.995}}}, "notes_on_the_results": {"remarks": ["1 of the 6 melts showed Bragg peaks at first, and ended amorphous only when cooled again, faster.", "HSE06's highest filled and lowest empty levels at Γ, which may be a defect's, lie 2.11, 2.25, 2.09, 1.95 eV apart in the cells. It puts the six levels on each side of the gap 1.15 eV further apart, on average, than r²SCAN does.", "No Tauc gap is given, since the fitted line ends below the cells' lowest transitions.", "The cells' own indices are 2.173, 2.192, 2.163, 2.193, and those cells' mean density is 6.537 g/cm³."]}, "run_times": ["r²SCAN response to a field in our DFT code, 4 runs (98 to 102 atoms): 28 to 34 s each on one H100."]}